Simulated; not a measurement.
{"series": "Monolayers of NbOI₂'s type, with X, Cl and Br (Cl and Br on alternate bridges, with the metals paired across Cl)", "what_changes": "the element X", "about": "These values are gathered from the members' own records, and the series may have further members that aren't given here. A pair of members is compared in the methods that have both. The methods disagree on it if two put it in opposite orders, each by more than any stated margin, and it's otherwise too close to tell if one is within that margin. Signs are counted likewise. A percentage is null where the mean size is within the margin. Agreement between methods doesn't show that they're right.", "quantities": [{"quantity": "the size of the polarisation along x, in pC/m", "methods_and_checks": ["Plane-wave PAW DFT in VASP, for free-standing layers with static nuclei, each in its method's own structure. Any values in HSE06 or the RPA are instead single points on the r²SCAN+rVV10 structures. Each layer's type of structure is assumed, and it may never have been made in that form. The layer has metal–oxygen chains along x, which halogens bridge along y, in a rectangular cell of 8 atoms. Its polar shift is the metals' along x, from midway between their oxygens. The pairing is the difference between the long and short metal–metal distances along y. The barrier is the top of the path over the polar form, with that form's lattice held. Polarisations, energies and gaps weren't checked against measurements. r²SCAN+rVV10's polar displacements are 21% off those measured in bulk crystals."], "members": [{"member": "NbOClBr (Cl and Br on alternate bridges, with the metals paired across Cl)", "r²SCAN+rVV10": 136.0, "r²SCAN": 150.0, "PBEsol": 132.0, "LDA": 52.0, "HSE06": 133.0}, {"member": "TaOClBr (Cl and Br on alternate bridges, with the metals paired across Cl)", "note": "In r²SCAN+rVV10 and r²SCAN another form lies lower.", "r²SCAN+rVV10": 0.0, "r²SCAN": 0.0, "PBEsol": 0.0, "LDA": 0.0}], "agreement": {"margin": 2.0, "all methods": {"on_each_member's_sign": {"agree": 1, "disagree": 0, "too_close_to_tell": 1}, "on_each_pair's_order": {"agree": 1, "disagree": 0}}, "r²SCAN against r²SCAN+rVV10": {"on_each_member's_sign": {"agree": 1, "disagree": 0, "too_close_to_tell": 1}, "on_each_pair's_order": {"agree": 1, "disagree": 0}, "mean_difference": 7.0, "mean_absolute_difference_as_percent_of_the_mean_size": 10.3, "mean_absolute_difference_in_changes_between_members_as_percent_of_their_mean_size": 10.3}, "PBEsol against r²SCAN+rVV10": {"on_each_member's_sign": {"agree": 1, "disagree": 0, "too_close_to_tell": 1}, "on_each_pair's_order": {"agree": 1, "disagree": 0}, "mean_difference": -2.0, "mean_absolute_difference_as_percent_of_the_mean_size": 2.9, "mean_absolute_difference_in_changes_between_members_as_percent_of_their_mean_size": 2.9}, "LDA against r²SCAN+rVV10": {"on_each_member's_sign": {"agree": 1, "disagree": 0, "too_close_to_tell": 1}, "on_each_pair's_order": {"agree": 1, "disagree": 0}, "mean_difference": -42.0, "mean_absolute_difference_as_percent_of_the_mean_size": 61.8, "mean_absolute_difference_in_changes_between_members_as_percent_of_their_mean_size": 61.8}}}, {"quantity": "the energy with no polar shift over the polar form's, on that form's lattice, in meV per cell", "methods_and_checks": ["Plane-wave PAW DFT in VASP, for free-standing layers with static nuclei, each in its method's own structure. Any values in HSE06 or the RPA are instead single points on the r²SCAN+rVV10 structures. Each layer's type of structure is assumed, and it may never have been made in that form. The layer has metal–oxygen chains along x, which halogens bridge along y, in a rectangular cell of 8 atoms. Its polar shift is the metals' along x, from midway between their oxygens. The pairing is the difference between the long and short metal–metal distances along y. The barrier is the top of the path over the polar form, with that form's lattice held. Polarisations, energies and gaps weren't checked against measurements. r²SCAN+rVV10's polar displacements are 21% off those measured in bulk crystals."], "members": [{"member": "NbOClBr (Cl and Br on alternate bridges, with the metals paired across Cl)", "r²SCAN+rVV10": 32.51, "r²SCAN": 51.46, "PBEsol": 25.43, "LDA": 0.47, "HSE06": 71.16}, {"member": "TaOClBr (Cl and Br on alternate bridges, with the metals paired across Cl)", "note": "In r²SCAN+rVV10 and r²SCAN another form lies lower.", "r²SCAN+rVV10": 0.0, "r²SCAN": 0.0, "PBEsol": 0.0, "LDA": 0.0}], "agreement": {"margin": 0.5, "all methods": {"on_each_member's_sign": {"agree": 0, "disagree": 0, "too_close_to_tell": 2}, "on_each_pair's_order": {"agree": 0, "disagree": 0, "too_close_to_tell": 1}}, "r²SCAN against r²SCAN+rVV10": {"on_each_member's_sign": {"agree": 1, "disagree": 0, "too_close_to_tell": 1}, "on_each_pair's_order": {"agree": 1, "disagree": 0}, "mean_difference": 9.48, "mean_absolute_difference_as_percent_of_the_mean_size": 58.3, "mean_absolute_difference_in_changes_between_members_as_percent_of_their_mean_size": 58.3}, "PBEsol against r²SCAN+rVV10": {"on_each_member's_sign": {"agree": 1, "disagree": 0, "too_close_to_tell": 1}, "on_each_pair's_order": {"agree": 1, "disagree": 0}, "mean_difference": -3.54, "mean_absolute_difference_as_percent_of_the_mean_size": 21.8, "mean_absolute_difference_in_changes_between_members_as_percent_of_their_mean_size": 21.8}, "LDA against r²SCAN+rVV10": {"on_each_member's_sign": {"agree": 0, "disagree": 0, "too_close_to_tell": 2}, "on_each_pair's_order": {"agree": 0, "disagree": 0, "too_close_to_tell": 1}, "mean_difference": -16.0, "mean_absolute_difference_as_percent_of_the_mean_size": 98.6, "mean_absolute_difference_in_changes_between_members_as_percent_of_their_mean_size": 98.6}}}, {"quantity": "the polar shift along x, in Å", "methods_and_checks": ["Plane-wave PAW DFT in VASP, for free-standing layers with static nuclei, each in its method's own structure. Any values in HSE06 or the RPA are instead single points on the r²SCAN+rVV10 structures. Each layer's type of structure is assumed, and it may never have been made in that form. The layer has metal–oxygen chains along x, which halogens bridge along y, in a rectangular cell of 8 atoms. Its polar shift is the metals' along x, from midway between their oxygens. The pairing is the difference between the long and short metal–metal distances along y. The barrier is the top of the path over the polar form, with that form's lattice held. Polarisations, energies and gaps weren't checked against measurements. r²SCAN+rVV10's polar displacements are 21% off those measured in bulk crystals."], "members": [{"member": "NbOClBr (Cl and Br on alternate bridges, with the metals paired across Cl)", "r²SCAN+rVV10": 0.115, "r²SCAN": 0.13, "PBEsol": 0.107, "LDA": 0.039}, {"member": "TaOClBr (Cl and Br on alternate bridges, with the metals paired across Cl)", "note": "In r²SCAN+rVV10 and r²SCAN another form lies lower.", "r²SCAN+rVV10": 0.0, "r²SCAN": 0.0, "PBEsol": 0.0, "LDA": 0.0}], "agreement": {"margin": 0.01, "all methods": {"on_each_member's_sign": {"agree": 1, "disagree": 0, "too_close_to_tell": 1}, "on_each_pair's_order": {"agree": 1, "disagree": 0}}, "r²SCAN against r²SCAN+rVV10": {"on_each_member's_sign": {"agree": 1, "disagree": 0, "too_close_to_tell": 1}, "on_each_pair's_order": {"agree": 1, "disagree": 0}, "mean_difference": 0.0075, "mean_absolute_difference_as_percent_of_the_mean_size": 13.0, "mean_absolute_difference_in_changes_between_members_as_percent_of_their_mean_size": 13.0}, "PBEsol against r²SCAN+rVV10": {"on_each_member's_sign": {"agree": 1, "disagree": 0, "too_close_to_tell": 1}, "on_each_pair's_order": {"agree": 1, "disagree": 0}, "mean_difference": -0.004, "mean_absolute_difference_as_percent_of_the_mean_size": 7.0, "mean_absolute_difference_in_changes_between_members_as_percent_of_their_mean_size": 7.0}, "LDA against r²SCAN+rVV10": {"on_each_member's_sign": {"agree": 1, "disagree": 0, "too_close_to_tell": 1}, "on_each_pair's_order": {"agree": 1, "disagree": 0}, "mean_difference": -0.038, "mean_absolute_difference_as_percent_of_the_mean_size": 66.1, "mean_absolute_difference_in_changes_between_members_as_percent_of_their_mean_size": 66.1}}}, {"quantity": "the gap, in eV", "methods_and_checks": ["Plane-wave PAW DFT in VASP, for free-standing layers with static nuclei, each in its method's own structure. Any values in HSE06 or the RPA are instead single points on the r²SCAN+rVV10 structures. Each layer's type of structure is assumed, and it may never have been made in that form. The layer has metal–oxygen chains along x, which halogens bridge along y, in a rectangular cell of 8 atoms. Its polar shift is the metals' along x, from midway between their oxygens. The pairing is the difference between the long and short metal–metal distances along y. The barrier is the top of the path over the polar form, with that form's lattice held. Polarisations, energies and gaps weren't checked against measurements. r²SCAN+rVV10's polar displacements are 21% off those measured in bulk crystals."], "members": [{"member": "NbOClBr (Cl and Br on alternate bridges, with the metals paired across Cl)", "r²SCAN+rVV10": 1.097, "r²SCAN": 1.12, "PBEsol": 0.782, "PBEsol with spin–orbit coupling": 0.779, "LDA": 0.655, "HSE06": 1.842}, {"member": "TaOClBr (Cl and Br on alternate bridges, with the metals paired across Cl)", "note": "In r²SCAN+rVV10 and r²SCAN another form lies lower.", "r²SCAN+rVV10": 1.194, "r²SCAN": 1.178, "PBEsol": 0.817, "PBEsol with spin–orbit coupling": 0.8, "LDA": 0.776, "HSE06": 1.872}], "agreement": {"margin": 0.02, "all methods": {"on_each_member's_sign": {"agree": 2, "disagree": 0}, "on_each_pair's_order": {"agree": 1, "disagree": 0}}, "r²SCAN against r²SCAN+rVV10": {"on_each_member's_sign": {"agree": 2, "disagree": 0}, "on_each_pair's_order": {"agree": 1, "disagree": 0}, "mean_difference": 0.0035, "mean_absolute_difference_as_percent_of_the_mean_size": 1.7, "mean_absolute_difference_in_changes_between_members_as_percent_of_their_mean_size": 40.2}, "PBEsol against r²SCAN+rVV10": {"on_each_member's_sign": {"agree": 2, "disagree": 0}, "on_each_pair's_order": {"agree": 1, "disagree": 0}, "mean_difference": -0.346, "mean_absolute_difference_as_percent_of_the_mean_size": 30.2, "mean_absolute_difference_in_changes_between_members_as_percent_of_their_mean_size": 63.9}, "PBEsol with spin–orbit coupling against r²SCAN+rVV10": {"on_each_member's_sign": {"agree": 2, "disagree": 0}, "on_each_pair's_order": {"agree": 1, "disagree": 0}, "mean_difference": -0.356, "mean_absolute_difference_as_percent_of_the_mean_size": 31.1, "mean_absolute_difference_in_changes_between_members_as_percent_of_their_mean_size": 78.4}, "LDA against r²SCAN+rVV10": {"on_each_member's_sign": {"agree": 2, "disagree": 0}, "on_each_pair's_order": {"agree": 1, "disagree": 0}, "mean_difference": -0.43, "mean_absolute_difference_as_percent_of_the_mean_size": 37.5, "mean_absolute_difference_in_changes_between_members_as_percent_of_their_mean_size": 24.7}, "HSE06 against r²SCAN+rVV10": {"on_each_member's_sign": {"agree": 2, "disagree": 0}, "on_each_pair's_order": {"agree": 1, "disagree": 0}, "mean_difference": 0.712, "mean_absolute_difference_as_percent_of_the_mean_size": 62.1, "mean_absolute_difference_in_changes_between_members_as_percent_of_their_mean_size": 69.1}}}]}